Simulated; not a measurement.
{"formula": "Na2PaCl6", "space_group": "P4_2/mnm", "property": "electric field gradients and quadrupole couplings", "method": {"name": "r²SCAN+rVV10", "program": "dft", "known_error": "In our tests on 74 crystals, none a known magnet or with a U, 83 quadrupole couplings lay typically 10% from the measured ones, but small ones can be far off, and in four salts with nearly degenerate d orbitals Fe's Mössbauer splittings were mostly 1.6 to 3 times too large."}, "notes": ["The gradients are for atoms at rest. Vzz is the tensor's principal value of largest size. A coupling is the size of eQVzz/h, for the isotope's tabulated quadrupole moment Q (Stone, IAEA, INDC(NDS)-0833, 2021). A site's number counts its element's sites in the structure's order.", "Spin–orbit coupling is left out, which can move the gradients at and beside Pa. In our tests it moved some heavy elements' by next to nothing, and Bi's in Bi₂Se₃ by over half.", "The gradients are those of the magnetic state, whose order, uneven filling of the orbitals or slight distortion can give a site a gradient or an asymmetry that the structure's symmetry forbids. Where it makes a site's atoms differ, the largest is given. An NQR line leaves out the hyperfine field of that order, which would split it.", "The remaining notes are on the crystal's structure and ground state.", "Few compounds of Pa have been made, so a missing competing phase is likelier than usual.", "A partly filled 5f shell has several states in r²SCAN, and a calculation can end in one that is up to 0.1 eV per atom above the lowest, with another gap and another ranking of the magnetic orders.", "r²SCAN puts the filled 5f levels of protactinium too high and the empty ones too low, so the real gap may be much wider than r²SCAN's, as it was by 1.5 to 2 eV in our tests of three dioxides.", "With spin–orbit coupling a gap in r²SCAN+rVV10 is usually too narrow, so it needn't be nearer the real one than the gap without.", "r²SCAN+rVV10 can choose the wrong magnetic order, or give one to a crystal that really has none."], "caution": "Some of these results are doubtful; see the notes after them.", "structure": {"cell": {"a": 6.412, "c": 12.277}, "sites": [["Na", "4e", 0, 0, 0.334], ["Pa", "2a", 0, 0, 0], ["Cl", "4f", 0.2926, 0.2926, 0], ["Cl", "8j", 0.3029, 0.3029, 0.3402]], "relaxed_in": "r²SCAN+rVV10", "starting_structure": "a calculated one from the Open Quantum Materials Database"}, "values": {"sites": {"Na": {"Vzz_1e21_V_per_m2": 0.098, "asymmetry": 0.25, "isotope": "23Na", "quadrupole_coupling_size_MHz": 0.246, "highest_NQR_line_MHz": 0.124}, "Pa": {"Vzz_1e21_V_per_m2": null}, "Cl1": {"Vzz_1e21_V_per_m2": 4.34, "asymmetry": 0.56, "Vzz_axis": "at right angles to c (towards a neighbouring Pa)", "isotope": "35Cl", "quadrupole_coupling_size_MHz": 8.58, "highest_NQR_line_MHz": 4.51}, "Cl2": {"Vzz_1e21_V_per_m2": 3.55, "asymmetry": 0.93, "Vzz_axis": "towards a neighbouring Pa", "isotope": "35Cl", "quadrupole_coupling_size_MHz": 7.0, "highest_NQR_line_MHz": 3.98}}}, "ground_state": {"method": "r²SCAN+rVV10", "program": "dft", "energy_above_hull_meV_per_atom": 0, "magnetic_order": "ferromagnetic", "kind_of_order_is_decided_in_this_method": false}, "notes_on_the_results": {"notes": ["In 10²¹ V/m², Vzz comes out as +9.42 (asymmetry 0.82) at Pa. That isn't given as a value, since the f shell may be partly filled, and this calculation can't be relied on for which of its orbitals are filled.", "By Löwdin's projections, Cl1's p orbital along the axis of Vzz holds 1.76 electrons, and the two across it 1.86 each on average; Cl2's p orbital along the axis of Vzz holds 1.76 electrons, and the two across it 1.86 each on average. These counts move charge from anions to cations, so they compare only between sites with like neighbours, and to about 0.03 electron. In our tests an imbalance of under 0.2 electron followed the gradient poorly.", "Where the asymmetry is near 1, Vzz's sign and axis say little.", "The remaining notes are on the crystal's structure and ground state.", "The ground state's moments on protactinium are the spins alone, without the orbital moments that spin–orbit coupling brings. The real moments on protactinium, and their order, may be quite different, or they may vanish.", "The magnetic order is undecided, since the lowest states are too close to rank with confidence."]}, "run_times": {"this_property": ["r²SCAN+rVV10 single point with electric field gradients (18 atoms, 96 k-points, spin-polarised): 35 s on 16 vCPUs (Intel Xeon).", "r²SCAN+rVV10 single point (18 atoms, 96 k-points, spin-polarised): 24 s on 16 vCPUs (AMD EPYC).", "Together these used 16 vCPU-minutes."]}}